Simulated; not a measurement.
{"formula": "SrCaTeSe", "space_group": "R3m", "property": "point defect", "of": {"defect": "La on Ca's site"}, "method": {"name": "HSE06 supercell at one k-point, with the atoms held where r²SCAN+rVV10 left them after a search in PBEsol, and corrected for its size", "program": "VASP 6.6.1, with our DFT code for the band gap and the permittivities, and pydefect 0.10.1 for the correction"}, "notes": ["Charges from +1 to −1 were calculated, in a supercell of 48 atoms whose images lie 11.8 Å apart. There, at one mean-value k-point, away from Γ, VASP relaxed eleven defect structures with PBEsol, and then, with r²SCAN+rVV10, the best at each charge that the defect held. A relaxation stops, often at its first step in the second functional, once it is predicted to gain under 4 meV more in the first or 8 meV in the second, and that gain is counted. One that runs out of steps may have up to 50 meV left. The size correction (after Kumagai and Oba) uses a static permittivity of 10.8 to 10.9 by axis.", "Only the nearest neighbours are listed, so longer bonds may be left out.", "The remaining notes are on the crystal's structure and ground state.", "The gap in r²SCAN+rVV10 is typically 20 to 30% too narrow, by our tests.", "With spin–orbit coupling a gap in r²SCAN+rVV10 is usually too narrow, so it needn't be nearer the real one than the gap without."], "caution": "Some of these results are doubtful; see the notes after them.", "values": {"host_band_gap_eV": 2.41, "stable_charges": [1, 0], "transition_levels": [{"charges": "+1/0", "above_valence_band_eV": 2.37, "below_conduction_band_eV": 0.04, "kind": "shallow donor"}]}, "structure": {"cell": {"a": 4.442, "c": 21.86}, "sites": [["Sr", "3a", 0, 0, 0], ["Ca", "3a", 0, 0, 0.4895], ["Te", "3a", 0, 0, 0.2401], ["Se", "3a", 0, 0, 0.7486]], "relaxed_in": "r²SCAN+rVV10", "starting_structure": "a calculated one from the Alexandria database"}, "ground_state": {"method": "r²SCAN+rVV10", "program": "our DFT code", "energy_above_hull_meV_per_atom": 42, "magnetic_order": "none"}, "notes_on_the_results": {"notes": ["VASP then ran HSE06 on three of the defect's structures and on the perfect cell, with the atoms held. Those are the states that were stable in r²SCAN or might become so, with any other spin that lay lowest in PBEsol but that neither of the two could hold, and the hybrid hasn't tested any other charge. The valence-band top is the perfect cell's highest level, moved by r²SCAN's step from its k-point to the true top, and the gap of 2.4 eV is HSE06's by our DFT code. These values leave out spin–orbit coupling, which narrows the ground state's gap by 0.24 eV.", "As the Fermi level rises through the gap, the defect's charge goes from +1 to 0. (+1/0) is shallow: no deeper state of its electron was found, and a hydrogen-like model with a calculated band mass of 0.38 free-electron masses binds it by roughly 0.043 eV. No negative state was found to be stable in the gap (though the crossing (+1/−1) lies only 0.12 eV inside the conduction band).", "Counting from the valence-band top, the study from r²SCAN+rVV10's energies, in the same gap, has (+1/0) shallow, about 0.043 eV from the conduction-band bottom by a hydrogen-like model.", "At a charge of +1, it has 3 Se at 3.02 Å and 3 Te at 3.17 Å, where Ca had 3 Se at 3.04 Å and 3 Te at 3.15 Å.", "Where La has a partly filled d or f shell, its levels are less sure, since its structures and spins come from semilocal functionals, and a hybrid too can misplace such a shell. At a charge of −1 the extra electrons spread widely from each of the search's usual starting structures that settled in PBEsol, whose conduction band lies too low. So four distorted starting structures were relaxed again at a k-point where that band lies 0.27 eV higher. None gave a settled structure with those electrons localised in the gap. A DX centre isn't ruled out.", "A shallow level's depth isn't the hybrid's own, since the model takes its mass and permittivity from the study in r²SCAN. HSE06 often makes so wide a gap too narrow, by a few tenths of an eV or, in the widest, by over 2 eV, so levels may lie further from one edge or both than is given, and one just inside the true gap may be missed."], "on_the_method": {"known_error": "Twenty donors' levels were 0.13 eV from measured ones on average, but the eight deeper than 0.1 eV were 0.3 off and the worst 1.2."}}, "run_times": {"this_property": ["Our DFT code, r²SCAN single point, 2 runs (4 atoms): 6 s (108 k-points) and 10 s (338 k-points) on 4 vCPUs (AMD EPYC).", "Our DFT code, r²SCAN single point with band energies, 2 runs (4 atoms, 108 k-points): 8 s (bands at 8 k-points) and 13 s (bands at 69 k-points) on 4 vCPUs (AMD EPYC).", "Our DFT code, HSE06 single point (4 atoms, 108 k-points): 14 s on 16 vCPUs (AMD EPYC).", "Our DFT code, r²SCAN single point with band energies (4 atoms, 196 k-points, bands at 4 k-points): 7 s on 4 vCPUs (AMD EPYC).", "Our DFT code, r²SCAN DFPT Γ-point phonons, permittivity and Born charges with their ground state (4 atoms, 108 k-points, further k-points of its own for the field's response): 47 s on 4 vCPUs (AMD EPYC).", "pydefect, finite-size charge corrections, 14 runs: 2 to 3 s each on 4 vCPUs (AMD EPYC), summing to 29 s.", "Its runs, timed or not, include those on the perfect crystal, and the semilocal search for the defect's structures."]}}